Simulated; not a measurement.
{"formula": "Zr2N", "space_group": "P-3m1", "property": "relaxed structure and formation energy", "method": {"name": "r²SCAN", "program": "dft", "known_error": "On compounds other than oxides and halides in our tests, it missed measured formation enthalpies by 0.06 eV per atom and volumes by 1.6% on average. Its competing phases and elements may have used any of our builds. Put on one zero, their energies agreed within 0.13 meV per atom in nine of ten, but about one magnetic run in fifty ended in another state."}, "notes": ["A learned potential took the relaxation's first steps, and DFT finished it. No distortion of lower symmetry was looked for, except any that an order of spins or orbitals brings, so the crystal may be unstable against one.", "The hull is built from a list of measured and predicted phases of these elements, in the same method. Most of those were relaxed by a learned potential and then loosely by DFT, which in a few left the potential's cell as it was.", "In our tests the cohesive energies of 22 transition metals missed by 0.4 eV per atom on average, and a compound carries its elements' errors in proportion.", "The states at the Fermi level are averaged over about 0.1 eV.", "The formation energy is relative to ω-Zr (lower in r²SCAN than its usual form) and N₂ molecules."], "caution": "Some of these results are doubtful; see the notes after them.", "structure": {"cell": {"a": 3.28, "c": 5.266}, "sites": [["Zr", "2d", "1/3", "2/3", 0.2412], ["N", "1a", 0, 0, 0]], "relaxed_in": "r²SCAN", "before_relaxation": {"source": "a calculated one from the Alexandria database", "space_group": "P-3m1", "cell": {"a": 3.297, "c": 5.282}, "sites": [["Zr", "2d", "1/3", "2/3", 0.2416], ["N", "1a", 0, 0, 0]]}}, "values": {"formation_energy_eV_per_atom": -1.342, "energy_above_hull_meV_per_atom": 38, "cohesive_energy_eV_per_atom": 6.73, "band_gap_eV": 0.0, "states_at_fermi_level_per_eV_per_atom": 0.63, "unenhanced_sommerfeld_coefficient_mJ_per_K2_per_mol_of_atoms": 1.49, "density_g_per_cm3": 6.65, "volume_Å3_per_atom": 16.36, "magnetic_order": "ferromagnetic", "kind_of_order_is_decided_in_this_method": false, "net_moment_μB_per_formula_unit": 0.53, "dimensions_of_bonding": 3, "is_polar": false, "nearest_neighbours_Å": {"Zr–N": 2.28}, "neighbours": {"Zr": "3 N at 2.28 Å and 12 Zr (3 at 3.17, 6 at 3.28 and 3 at 3.32 Å)", "N": "6 Zr at 2.28 Å [NZr₆ octahedron]"}, "lowest_mixture_of_other_formulas": [{"formula": "Zr5N2", "space_group": "C2/c", "share_of_atoms": 0.667, "formation_energy_eV_per_atom": -1.166, "structure_is_from": "Alexandria"}, {"formula": "Zr4N3", "space_group": "C2/m", "share_of_atoms": 0.333, "formation_energy_eV_per_atom": -1.706, "structure_is_from": "OQMD"}], "energy_above_that_mixture_meV_per_atom": 4}, "notes_on_the_results": {"notes": ["Through its 3 N, Zr shares edges with 3 Zr, and corners with 9 Zr (Zr–N–Zr 92 to 180°).", "The crystal lies 38 meV per atom above another structure of this formula, one from the Materials Project in space group P4_2/mnm. That structure has a formation energy of −1.380 eV per atom and 16.1 Å³ per atom, and is listed with 6 atoms in its primitive cell. On its own mesh of k-points, that structure's gap is zero in r²SCAN.", "The magnetic order is undecided, since a rougher run with opposed spins, which are slight within the atomic spheres, ended near or below parallel spins and wasn't followed up. DFT often gives a metal weak moments that the real one lacks, so this one's may not be real."]}, "run_times": {"relaxation_and_ground_state": ["The learned potential PET-MAD, first guess at the structure, which DFT may not use (3 atoms): 16 s on 4 vCPUs (AMD EPYC).", "r²SCAN single point, 9 runs: from 5 s (3 atoms, 1,125 k-points, light settings) to 14 s (3 atoms, 1,125 k-points, spin-polarised, light settings) on 4 vCPUs, summing to 74 s.", "r²SCAN single point, 2 runs (6 atoms, 576 k-points, spin-polarised, light settings): 7 to 9 s each on 16 vCPUs (AMD EPYC).", "r²SCAN relaxation, 2 runs (3 atoms, 847 k-points): 7 s (5 steps) and 14 s (spin-polarised, 7 steps) on 4 vCPUs (Intel Xeon).", "r²SCAN relaxation, 2 runs (3 atoms, 5,200 k-points): 13 s (7 steps) and 17 s (spin-polarised, 5 steps) on 16 vCPUs (AMD EPYC).", "r²SCAN single point with band energies (3 atoms, 5,200 k-points, bands at 529 k-points, spin-polarised): 10 s on 16 vCPUs (AMD EPYC).", "Together these used 22 vCPU-minutes."]}}